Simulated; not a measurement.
{"material": "amorphous Nb₅₄Ta₄₆ oxide", "family": "optical oxide films and glasses", "design": {"base": "Nb", "second": "Ta", "second_percent": 46, "third": null, "third_percent": 0, "fourth": null, "fourth_percent": 0}, "nominal_atomic_percent": {"Nb": 15.43, "O": 71.43, "Ta": 13.14}, "method": "One cell of this glass, which learned potentials quenched from the melt and DFT then relaxed. One cell's values scatter about the glass's. Springs kept the hot anions from pairing. So fast a quench leaves more disorder than a real glass has, and the composition may really crystallise or unmix. VASP then calculated the cells in r²SCAN+rVV10 at one k-point, without spin. A cell counts as relaxed if no force is over 0.15 eV/Å. A learned potential proposes how the ions follow a strain or a field, and directions in which it slides are pinned. That can leave one cell's modulus a fifth too high. The moduli are Voigt's averages, an upper bound. Neighbours are counted within 1.32 times the cation's usual distance to its three nearest anions, and their means are over the cations. The mean bond length averages each kind of bond's median. The formation energy is from the elements' crystals and molecules, whose runs had their own cutoff and k-meshes, with no correction. The electrons' responses are plain r²SCAN's. The spectrum is of independent electrons on a finer mesh, with the empty bands raised by HSE06's shift. Tauc's line is fitted where α is 30,000 to 200,000 per cm, and no gap is given where it ends well below the cells' lowest transitions. The index is at 633 nm, from ε∞ in a finite field, with that spectrum's dispersion.", "check_against_measurements": {"summary": "Against measurements on dense films and bulk glasses of oxides and oxynitrides, this method's mean error, and its root-mean-square error in a change, were: density 1% low and 5% (45 cases); Young's modulus 18% low and 21% (29 cases); index 1% high and 3% (34 cases); dielectric constant κ 3% low and 37% (76 cases); Tauc gap 13% low and 23% (31 cases, and 1 with no value). Over amorphous materials of all sorts, they were 1% high and 2% for 50 bond lengths, and 1% high and 13% for 53 coordination numbers. No formation energy or thermal conductivity was compared.", "properties": {"density": {"bar": "met", "least_change_taken_as_resolved": "12%"}, "Young's modulus": {"bar": "missed, with an error in a change of 21% (23% among films), against a bar of 11% and 64% for predicting no change", "least_change_taken_as_resolved": "26%"}, "refractive index": {"bar": "missed, with an error in a change of 4.1% among films, against a bar of 3.5% and 19% for predicting no change", "least_change_taken_as_resolved": "7%"}, "dielectric constant κ": {"bar": "missed, with an error in a change of 37% (45% among films), against a bar of 15% and 90% for predicting no change", "least_change_taken_as_resolved": "57%"}, "Tauc gap": {"bar": "missed, with an error in a change of 23%, against a bar of 9% and 39% for predicting no change", "least_change_taken_as_resolved": "26%"}, "mean bond length": {"bar": "missed, with an error in a change of 2.7% among films, against a bar of 2% and 22% for predicting no change", "least_change_taken_as_resolved": "4%"}, "mean coordination number": {"bar": "missed, with an error in a change of 13% (15% among films), against a bar of 10% and 69% for predicting no change", "least_change_taken_as_resolved": "17%"}}}, "atoms_in_the_cell": {"Nb": 15, "O": 70, "Ta": 13}, "density_g_per_cm3": 5.9, "youngs_modulus_gpa": 83.124, "mean_coordination": 5.607, "mean_bond_length_angstrom": 1.958, "formation_energy_ev_per_atom": -2.928, "static_dielectric_constant": 24.162, "refractive_index": 2.17, "tauc_gap_ev": 4.325, "bulk_modulus_gpa": 53.843, "shear_modulus_gpa": 33.445, "electronic_dielectric_constant": 4.478, "hse06_gap_between_levels_at_gamma_ev": 4.291, "failures": [], "structure_from_the_learned_potential": {"cubic_cell_side_angstrom": 11.119, "positions_angstrom": {"Nb": [[5.317, 6.903, 0.011], [2.548, 7.681, 2.388], [10.895, 3.074, 2.137], [2.99, 1.337, 8.095], [3.069, 4.311, 1.182], [5.156, 3.316, 4.277], [8.85, 2.477, 6.321], [0.314, 9.509, 11.092], [7.496, 3.417, 1.541], [8.643, 10.58, 7.224], [4.488, 4.532, 9.316], [9.171, 6.418, 0.013], [2.904, 8.249, 9.4], [10.504, 1.882, 9.947], [7.19, 4.911, 6.466]], "O": [[6.949, 7.021, 10.429], [2.127, 4.754, 10.669], [9.05, 2.477, 1.853], [8.07, 10.019, 1.11], [3.581, 2.684, 0.497], [9.859, 6.249, 9.328], [7.996, 3.432, 7.852], [9.747, 1.349, 7.87], [10.67, 10.252, 7.299], [9.097, 9.038, 6.028], [6.901, 9.758, 6.743], [2.893, 7.302, 4.286], [1.513, 3.955, 2.163], [6.263, 0.062, 10.488], [0.215, 2.239, 0.484], [7.766, 8.018, 4.029], [10.13, 8.274, 10.894], [5.902, 7.661, 1.706], [4.448, 0.211, 1.547], [3.557, 9.195, 2.554], [1.654, 9.651, 9.732], [10.54, 3.658, 9.54], [8.636, 7.389, 1.618], [6.007, 5.099, 5.142], [0.913, 1.38, 8.88], [1.506, 7.001, 9.405], [8.392, 9.885, 9.028], [10.685, 5.461, 0.441], [3.515, 6.351, 1.46], [2.161, 0.002, 7.192], [10.255, 10.978, 10.506], [5.746, 4.549, 7.921], [0.881, 6.603, 2.795], [0.265, 11.082, 5.211], [10.648, 2.473, 5.852], [0.668, 9.187, 3.826], [8.578, 1.659, 10.388], [4.254, 8.477, 10.724], [1.528, 8.439, 6.399], [1.247, 4.748, 5.074], [4.2, 3.982, 2.849], [2.624, 0.463, 3.446], [3.908, 9.776, 5.072], [8.55, 0.71, 5.692], [3.563, 0.708, 9.787], [6.633, 2.767, 5.963], [7.71, 6.7, 6.875], [4.211, 6.397, 9.375], [0.967, 4.886, 7.854], [5.066, 1.425, 4.019], [3.195, 6.111, 6.66], [8.013, 4.893, 0.483], [10.533, 7.174, 5.166], [4.653, 1.424, 7.254], [6.872, 3.754, 3.205], [6.209, 9.98, 3.237], [3.849, 3.621, 5.576], [7.281, 0.842, 8.017], [6.246, 2.237, 0.943], [0.101, 1.72, 3.3], [1.514, 8.326, 0.937], [5.456, 2.684, 9.61], [3.692, 8.655, 7.815], [1.823, 2.385, 6.722], [5.039, 4.892, 0.069], [0.479, 10.643, 1.564], [8.739, 4.288, 5.561], [10.079, 4.557, 3.137], [3.183, 3.552, 8.38], [5.386, 7.705, 5.72]], "Ta": [[0.017, 5.761, 4.119], [6.245, 2.302, 7.89], [2.38, 4.459, 6.584], [4.497, 10.741, 3.48], [8.129, 10.932, 10.553], [0.917, 11.068, 3.319], [0.391, 1.041, 6.891], [4.831, 1.184, 0.066], [3.499, 8.065, 5.887], [0.447, 5.375, 9.598], [7.355, 8.641, 2.283], [7.192, 8.174, 5.822], [11.105, 9.032, 5.653]]}}, "structure_relaxed_by_dft": {"cubic_cell_side_angstrom": 11.105, "positions_angstrom": {"Nb": [[5.367, 6.85, 0.017], [2.554, 7.663, 2.362], [10.885, 3.072, 2.147], [2.968, 1.332, 8.092], [3.204, 4.242, 1.346], [5.24, 3.271, 4.365], [8.771, 2.521, 6.379], [0.3, 9.547, 11.059], [7.522, 3.363, 1.531], [8.562, 10.585, 7.185], [4.288, 4.481, 9.481], [9.047, 6.513, 0.008], [2.899, 8.21, 9.432], [10.465, 1.934, 9.892], [7.086, 4.945, 6.572]], "O": [[7.067, 7.018, 10.469], [2.68, 4.575, 10.523], [9.069, 2.406, 1.915], [8.047, 10.027, 1.118], [3.613, 2.526, 0.79], [9.663, 6.381, 9.111], [7.933, 3.472, 7.9], [9.721, 1.376, 7.89], [10.608, 10.26, 7.267], [9.05, 9.05, 5.955], [6.854, 9.751, 6.716], [2.824, 7.274, 4.275], [1.503, 4.048, 2.068], [6.259, 0.073, 10.407], [0.181, 2.322, 0.445], [7.798, 7.866, 4.0], [10.117, 8.306, 10.823], [5.933, 7.669, 1.706], [4.606, 0.048, 1.568], [3.648, 9.095, 2.603], [1.634, 9.606, 9.673], [10.484, 3.719, 9.435], [8.678, 7.397, 1.615], [5.993, 5.096, 5.155], [0.916, 1.469, 8.832], [1.581, 6.861, 9.46], [8.363, 9.913, 9.015], [10.717, 5.608, 0.176], [3.525, 6.332, 1.425], [2.125, 0.005, 7.183], [10.268, 11.022, 10.416], [5.645, 4.436, 7.895], [0.833, 6.659, 2.718], [0.242, 11.073, 5.182], [10.563, 2.485, 5.848], [0.68, 9.171, 3.825], [8.567, 1.717, 10.423], [4.249, 8.414, 10.757], [1.509, 8.424, 6.421], [1.299, 4.729, 4.948], [4.277, 4.057, 2.909], [2.65, 0.374, 3.32], [3.866, 9.738, 5.098], [8.507, 0.735, 5.7], [3.51, 0.694, 9.815], [6.596, 2.756, 5.974], [7.626, 6.741, 6.921], [4.393, 6.372, 9.375], [0.864, 4.935, 7.665], [5.056, 1.391, 4.042], [3.19, 6.071, 6.639], [8.14, 4.858, 0.523], [10.541, 7.15, 5.184], [4.644, 1.378, 7.252], [6.899, 3.701, 3.194], [6.262, 9.897, 3.409], [3.853, 3.582, 5.53], [7.275, 0.924, 8.004], [6.281, 2.177, 0.927], [0.244, 1.791, 3.331], [1.555, 8.438, 0.933], [5.31, 2.678, 9.666], [3.688, 8.58, 7.841], [1.806, 2.345, 6.592], [5.204, 4.876, 0.162], [0.304, 10.65, 1.584], [8.665, 4.312, 5.639], [10.065, 4.579, 3.085], [3.151, 3.482, 8.242], [5.351, 7.689, 5.66]], "Ta": [[0.038, 5.782, 4.073], [6.146, 2.354, 7.937], [2.339, 4.4, 6.54], [4.501, 10.677, 3.546], [8.117, 10.956, 10.544], [0.907, 11.048, 3.303], [0.355, 1.061, 6.863], [4.812, 1.114, 0.108], [3.451, 7.976, 5.907], [0.159, 5.52, 9.353], [7.341, 8.666, 2.336], [7.16, 8.159, 5.772], [11.071, 9.028, 5.65]]}}, "run_times": ["melt and quench on the learned potential PET-MAD-S 1.6 (with VASP's single points, to correct its pressure), 6 runs (98 atoms): 6,419 to 8,596 s each on 4 vCPUs (AMD EPYC).", "r²SCAN+rVV10 relaxation in VASP, 6 runs (98 atoms): 441 to 1,581 s each on 16 vCPUs (AMD EPYC).", "r²SCAN response to a field in VASP, 4 runs (98 atoms): 1,328 to 3,802 s each on 16 vCPUs (AMD EPYC, Intel Xeon).", "r²SCAN response to a field in VASP (again, by damped steps, as the Born charges had missed their sum rule), 2 runs (98 atoms): 6,136 to 6,689 s each on 16 vCPUs (AMD EPYC).", "r²SCAN+rVV10 force constants in VASP, 4 runs (98 atoms): 572 to 1,196 s each on 16 vCPUs (AMD EPYC, Intel Xeon).", "r²SCAN+rVV10 elastic constants in VASP, 6 runs (98 atoms): 820 to 1,947 s each on 16 vCPUs (AMD EPYC, Intel Xeon).", "HSE06 levels in VASP, 4 runs (98 atoms): 222 to 351 s each on 16 vCPUs (AMD EPYC, Intel Xeon).", "r²SCAN optical spectrum in VASP, 4 runs (98 atoms): 706 to 1,105 s each on 16 vCPUs (AMD EPYC, Intel Xeon)."]}